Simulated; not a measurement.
{"formula": "LaGaTeO6", "space_group": "P-31c", "property": "refractive index and optical absorption", "method": {"name": "r²SCAN by independent particles, moved to HSE06's gap, without excitons, local fields, phonons or spin–orbit coupling", "program": "dft", "known_error": "In our tests on 54 crystals with direct gaps over 1.2 eV, it missed the refractive index measured below the gap by 3% on average, while Abbe numbers were about a quarter too high, and absorption near the edge was often only half the measured."}, "notes": ["If p, d or f levels of Te form a band edge, spin–orbit coupling mixes them, which can brighten a weak or forbidden transition, though not one that parity forbids, and can shrink the spread between polarisations. r²SCAN misplaces the f levels of La, so the transitions from or to them are unreliable.", "The remaining notes are on the crystal's structure and ground state.", "The gap in r²SCAN is typically 20 to 30% too narrow, by our tests."], "values": {"refractive_index_at_long_wavelengths": 1.87, "electronic_permittivity": 3.48, "refractive_index_at_589_nm": 1.89, "birefringence_at_long_wavelengths": 0.008, "birefringence_at_589_nm": 0.008, "abbe_number": 48, "onset_of_direct_absorption_at_1_per_μm_eV": 5.71, "onset_above_band_gap_eV": 0.43, "onset_of_direct_absorption_at_10_per_μm_eV": 6.02, "direct_absorption_at_589_nm_per_μm": 0, "efficiency_of_an_ideal_solar_cell_0.5_μm_thick_by_direct_absorption_percent": 0.0}, "structure": {"cell": {"a": 5.154, "c": 10.475}, "sites": [["La", "2b", 0, 0, 0], ["Ga", "2c", "1/3", "2/3", 0.25], ["Te", "2d", "2/3", "1/3", 0.25], ["O", "12i", 0.0083, 0.3773, 0.646]], "relaxed_in": "r²SCAN", "starting_structure": "a calculated one from the Alexandria database"}, "ground_state": {"method": "r²SCAN", "program": "dft", "energy_above_hull_meV_per_atom": 0, "magnetic_order": "none"}, "notes_on_the_results": {"notes": ["Every transition is moved up by 1.11 eV, which makes the least direct gap 5.35 eV, as in HSE06. The band gap in HSE06 is 5.28 eV, and without phonons nothing is absorbed between the two.", "The transition across r²SCAN's least direct gap, at Γ, is weak: its Kane energy 2|p|²/m is 0.11 eV, as a mean over polarisations (0.17 across c and 0.00 along c). That is summed over the 2 transitions within about 0.03 eV of the lowest. The first transition at that point whose mean Kane energy is 1 eV or more lies 0.56 eV higher.", "Direct absorption that is under 1 per μm, but can still matter in a thick piece, begins at the least direct gap of 5.35 eV.", "Some polarisation reaches 1 per μm at 5.67 eV, and at 5.80 eV all of them do, a spread of 0.12 eV. By axis, it is first reached at 5.67 eV across c and 5.80 eV along c.", "Up to 12 eV, the mean ε₂, smoothed, has peaks of 2.1 at 6.7 eV, 3.9 at 9.3 eV and 5.6 at 10.5 eV.", "The onsets share the error of HSE06's gap. In our tests on crystals other than halides to which it gave 4 to 6 eV, HSE06 missed 14 measured band gaps by 0.4 eV on average, nearly always too narrow, and 28 edges of absorption by as much, either way."]}, "run_times": {"this_property": ["HSE06 single point with band energies (18 atoms, 32 k-points, bands at 1 k-point): 23 s on 16 vCPUs (AMD EPYC).", "r²SCAN single point with independent-particle optics, 2 runs (18 atoms, 75 k-points): 16 s (1 k-point for the optics, 55 empty bands) and 6.0 min (77 empty bands) on 4 vCPUs (AMD EPYC).", "Together these used 31 vCPU-minutes."]}}